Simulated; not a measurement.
{"title": "A matched pair for the selective deposition of Mo: MoCl₅, with no inhibitor, on Mo(110) and on aminated cristobalite", "precursor": "MoCl₅ [molybdenum pentachloride]", "co-reactant": "H₂ [hydrogen]", "series": ["Selective deposition: each precursor, with no inhibitor, on two surfaces. The first is bare Mo(110), and the second is α-cristobalite SiO₂(101) with 4.9 NH₂ per nm²", "Selective deposition: MoCl₅ [molybdenum pentachloride], with no inhibitor, on two surfaces. The first is bare Mo(110), and the second is each member in turn"], "method": "Plane-wave PAW DFT, on periodic slabs. Learned potentials quenched any glass and proposed the poses and paths, and r²SCAN+rVV10 refined the lowest, so it gives the structures, bond lengths and charges. The other functionals' energies are single points on those structures, with hybrids only where the slab has a gap. A lower pose or path may exist, and only a few sorts of first reaction were searched.", "known_errors": "Such calculations failed our test of whether they predict a measured selectivity. A kinetic rule, which we fixed beforehand, turned their energies into a call of growth on one surface, on the other, or with no selectivity. It was right for 22 of 50 published cases (44%), where always saying “no selectivity” is right for 25. Of the 25 selective cases it got 6 and had 3 backwards, and it called 9 of the other 25 selective. Where all the functionals agreed it was right for 19 of 38. On 24 further cases it got 11, as does that same guess. This tests the slabs, the energies and that rule together, and says nothing of any one energy's accuracy. The simpler comparisons of rates that are given here weren't tested themselves, and neither they nor the methods' agreement should be read as a forecast of whether or where a film grows. Each surface is one small, ideal patch, which is taken to stay as it is. A rate is that of the most reactive site that was found, however scarce, so a face with few such sites can seem as reactive as one with many. Steps, grain boundaries, dirt, later reactions, the precursor's decomposition in the gas and the growth of nuclei are left out, so a ratio of first steps' rates isn't a film's selectivity. This method's transition states missed our check against measurements: r²SCAN+rVV10 put 18 of 19, mostly of small molecules on silicon and metals, lower against the gas than experiments do, and was off by 0.38 eV on average (76% of their mean size, or 3.7 decades in a rate at 250 °C), and rev-vdW-DF2 by 0.30 eV (59%). A second check judged r²SCAN+rVV10's mean errors by pass marks that we fixed beforehand. Its measurements are mostly of small molecules, and its desorptions mostly of weakly bound ones, near 200 K. The 55 free-energy barriers to desorption from metals were 22% off, mostly too high, which passes, but is no better than guessing one value for all (rev-vdW-DF2 was 30% off, mostly too low, and misses). Without Au and Ag r²SCAN+rVV10's error is 32%, which would miss. The 31 on bare oxides and graphite were 18% off, which passes (rev-vdW-DF2 was 29% off, and misses). The 20 prefactors of desorption were 1.5 decades off, mostly too high, which only just passes, but is no better than guessing one value for all. The 16 free-energy barriers to a first reaction on metals were 26% off, mostly too low, which misses (rev-vdW-DF2 was 26% off, mostly too low, and misses). The 14 free-energy barriers to a layer's decomposition on metals were 51% off, mostly too high, which misses, and is no better than guessing one value for all (rev-vdW-DF2 was 50% off, and misses). The worst was four times too high, in a perfect layer that left its fragments no free site, and 3 more layers gave no value. The 10 chances that a precursor reacts at a collision were 4.2 decades off, too high in 8, which misses, and is no better than guessing one value for all (rev-vdW-DF2 was 4.0 decades off, too high in 8, and misses). About half of those references are our estimates from the dose that saturates a face, whereas the calculation is for its best site. The 12 chances that H₂ or CH₄ reacts at a collision with a metal were 1.6 decades off, too high in 12, which passes (rev-vdW-DF2 was 1.0 decades off, too high in 10, and passes). The 43 full layers' densities were 27% off, which misses. On metals the outcome was right for 42 of 43 molecules that react on heating, and 18 of 27 that leave whole, which misses. Another 5 of its slowest cases hadn't ended. No rate was checked for a precursor of Mo, Ru or Hf, on a native oxide, or for any precursor on a layer. The aminated cristobalite slab isn't in its lowest form. The values here count from the slab as it was prepared, unless they say otherwise. We didn't test whether a state has taken a lower form.", "definitions": "Energies are electronic ones, in eV, with no zero-point term. A binding energy, a top and a reaction energy count from the surface and the molecule apart, and are negative where they lie lower. A reaction's top is its highest saddle, or what stands in for one, and its products may lie higher still. Its barrier is that top above the whole molecule's bound state, as it's given. No barrier was searched between that state and the gas or a path's start, so the desorption barrier is taken as the binding's size. A reaction's values are those of the site where its path was followed, and its product may lie lower at another. A table of the fastest reaction's rates takes each method's own fastest at each temperature. A star marks what is bound to the surface, and ·H a molecule or ligand that has taken up a hydrogen.", "rates": {"about": "Rates are by transition-state theory, from each named method's energies on r²SCAN+rVV10's structures, with a value for each temperature. The spread is the range of the methods' logarithms. rev-vdW-DF2 and optB88-vdW are close kin, so their agreement shows little. Gases are ideal, with their translation, rigid rotation, symmetry number and spin. Calculated vibrations are r²SCAN+rVV10's harmonic ones, of the whole molecule and of the surface's light atoms that it engages. A small imaginary one counts as real, and any under 50 cm⁻¹ is raised to that. Every site is taken to cover 0.2 nm², to match the calculated one, to ignore its neighbours and to trap each molecule that strikes it while it's empty. Desorption follows from that by detailed balance. “At once” marks a constant over kT/h, about 10¹³ s⁻¹, where this theory fails and no spread is given. A reaction's rate is how fast an unreacted site is converted for good, if that were its only reaction. A product can fall back until its by-product leaves, or until a further step uses it up, which is assumed to take a second. Only the time that a site spends unreacted is counted, so a rate can exceed that step's. A reaction with no barrier, whose product lies below the bound molecule, is taken straight from the gas, with no wait as that molecule, so its rate is an upper limit. An H atom that splits off an arriving molecule on a metal is assumed not to return. The rate includes the wait for a molecule, so it can't exceed the collisions, and methods that all reach that limit may still differ on the barrier. Tunnelling, other conformers and a weakly bound molecule's free gliding are left out, so the spread isn't the whole error. These are single steps on an ideal face, and not rates of growth.", "celsius": [250, 400, 550], "pressures_Pa": {"precursor": 10, "co-reactant": 100}}, "surfaces": {"Mo(110)": {"is": "bare Mo(110)", "work_function_eV": {"r²SCAN+rVV10": 4.74}}, "aminated cristobalite": {"is": "α-cristobalite SiO₂(101) with 4.9 NH₂ per nm²", "note": "Its top sheet keeps the crystal's tilts. In r²SCAN+rVV10 another pattern of tilts is lower, by 9 meV for each NH₂.", "slab's_band_edges_from_the_vacuum_eV": {"r²SCAN+rVV10": {"highest_filled": -5.94, "lowest_empty": -0.5}, "HSE06-D3(BJ)": {"highest_filled": -6.7, "lowest_empty": -0.61}}}}, "precursor_on_the_clean_surfaces": {"Mo(110)": {"cell": "1.12 nm², 64 atoms before the gas, 3×3 k-points and 510 eV", "doubts": ["Some of these results are doubtful; see the notes after them."], "whole_molecule": {"held_by": "4 bonds between its Mo and the face's Mo and 8 bonds between its Cl and the face's Mo", "shortest_distances_Å": {"its Mo to the face's Mo": 2.58, "its Cl to the face's Mo": 2.41}, "its_most_stretched_bond": "Mo–Cl, by 16%", "bader_charge_of_the_bound_molecule_e": -1.8, "binding_energy_eV": {"r²SCAN+rVV10": -6.78, "rev-vdW-DF2": -6.31, "optB88-vdW": -6.23, "spread": "0.55 eV (8%)"}, "vibrations": "calculated", "desorption": {"log10_prefactor_per_second_at_400_C": 17.4, "log10_rate_constant_per_second": {"r²SCAN+rVV10": [-46.6, -32.3, -23.3], "rev-vdW-DF2": [-42.0, -28.8, -20.4], "optB88-vdW": [-41.3, -28.2, -19.9], "spread": [5.3, 4.1, 3.4]}}}, "fastest_reaction_by_r²SCAN+rVV10_at_400_C": {"equation": "MoCl₅ → MoCl₄* + Cl*", "doubts": ["Some of these results are doubtful; see the notes after them."], "sort": "scission of its Mo–Cl bond", "bader_charge_of_the_gas's_atoms_at_its_end_e": -2.19, "reaction_energy_eV": {"r²SCAN+rVV10": -7.56, "rev-vdW-DF2": -6.98, "optB88-vdW": -6.85, "spread": "0.71 eV (9%)"}, "vibrations": "calculated", "notes_on_the_results": {"doubts": ["No barrier was found on the path to its product, so its rate is an upper limit."]}}, "log10_rate_of_the_fastest_reaction_per_site_per_second": {"r²SCAN+rVV10": [4.1, 4.1, 4.0], "rev-vdW-DF2": [4.1, 4.1, 4.0], "optB88-vdW": [4.1, 4.1, 4.0], "spread": [0.0, 0.0, 0.0]}, "notes_on_the_results": {"doubts": ["The search for poses also met a reacted state (MoCl₅ → MoCl₃* + Cl* + Cl*) at about -7.7 eV in r²SCAN+rVV10, below the bound molecule and every product on the surface that is given. No path to it is given, so the molecule may be held more firmly than these values and rates suggest."]}}, "aminated cristobalite": {"cell": "1.63 nm², 120 atoms before the gas, 1×1 k-points and 540 eV", "whole_molecule": {"held_by": "1 bond between its Mo and the face's N", "shortest_distances_Å": {"its Mo to the face's N": 2.26}, "its_most_stretched_bond": "Mo–Cl, by 4%", "bader_charge_of_the_bound_molecule_e": -0.22, "binding_energy_eV": {"r²SCAN+rVV10": -1.6, "rev-vdW-DF2": -1.42, "optB88-vdW": -1.64, "HSE06-D3(BJ)": -1.7, "spread": "0.28 eV (18%)"}, "vibrations": "calculated", "desorption": {"log10_prefactor_per_second_at_400_C": 17.9, "log10_rate_constant_per_second": {"r²SCAN+rVV10": [3.9, 7.0, 9.0], "rev-vdW-DF2": [5.6, 8.3, 10.1], "optB88-vdW": [3.5, 6.7, 8.8], "HSE06-D3(BJ)": [2.9, 6.3, 8.4], "spread": [2.7, 2.0, 1.7]}}}, "fastest_reaction_by_r²SCAN+rVV10_at_400_C": {"equation": "N–H* + MoCl₅ → N–MoCl₄* + HCl", "sort": "exchange of its Cl with the face's N–H", "lengths_at_its_top_Å": {"N–H, parting": 3.22, "Mo–Cl, parting": 3.37, "Mo–N, forming": 1.87}, "barrier_eV": {"r²SCAN+rVV10": 0.52, "rev-vdW-DF2": 0.52, "optB88-vdW": 0.55, "HSE06-D3(BJ)": 0.46, "spread": "0.09 eV (17%)"}, "top_eV": {"r²SCAN+rVV10": -1.08, "rev-vdW-DF2": -0.9, "optB88-vdW": -1.09, "HSE06-D3(BJ)": -1.24, "spread": "0.34 eV (31%)"}, "reaction_energy_with_the_by_product_in_the_gas_eV": {"r²SCAN+rVV10": -0.43, "rev-vdW-DF2": -0.35, "optB88-vdW": -0.48, "HSE06-D3(BJ)": -0.68, "spread": "0.33 eV (77%)"}, "the_same_with_the_product_settled_to_a_lower_form_which_the_rates_do_not_use_eV": {"r²SCAN+rVV10": -1.15, "rev-vdW-DF2": -0.97, "optB88-vdW": -1.09, "HSE06-D3(BJ)": -1.52, "spread": "0.55 eV (48%)"}, "desorption_barrier_of_the_by_product_eV": {"r²SCAN+rVV10": 0.89, "rev-vdW-DF2": 0.76, "optB88-vdW": 0.83, "HSE06-D3(BJ)": 0.87, "spread": "0.13 eV (15%)"}, "vibrations": "calculated", "log10_prefactor_per_second_at_400_C": 12.3, "notes_on_the_results": {"doubts": ["At its path's end the HCl has given its proton to another atom, so its desorption energy includes its forming again."]}}, "log10_rate_of_the_fastest_reaction_per_site_per_second": {"r²SCAN+rVV10": [4.1, 4.1, 3.9], "rev-vdW-DF2": [4.1, 4.0, 3.4], "optB88-vdW": [4.1, 4.1, 3.9], "HSE06-D3(BJ)": [4.1, 4.1, 4.0], "spread": [0.0, 0.1, 0.6]}}}, "co_reactant_on_the_clean_surface": {"Mo(110)": {"cell": "1.12 nm², 64 atoms before the gas, 3×3 k-points and 510 eV", "whole_molecule": {"held_by": "2 bonds between its H and the face's Mo", "shortest_distances_Å": {"its H to the face's Mo": 1.88}, "its_most_stretched_bond": "H–H, by 17%", "bader_charge_of_the_bound_molecule_e": -0.17, "binding_energy_eV": {"r²SCAN+rVV10": -0.5, "rev-vdW-DF2": -0.4, "optB88-vdW": -0.35, "spread": "0.15 eV (30%)"}, "vibrations": "calculated", "desorption": {"log10_prefactor_per_second_at_400_C": 14.4, "log10_rate_constant_per_second": {"r²SCAN+rVV10": [10.2, 11.2, 11.7], "rev-vdW-DF2": [11.1, 11.9, 12.3], "optB88-vdW": [11.6, 12.3, 12.6], "spread": [1.4, 1.1, 0.9]}}}, "fastest_reaction_by_r²SCAN+rVV10_at_400_C": {"equation": "H₂ → H* + H*", "doubts": ["Some of these results are doubtful; see the notes after them."], "sort": "scission of its H–H bond", "lengths_at_its_top_Å": {"H–H, parting": 1.06}, "bader_charge_of_the_gas's_atoms_at_its_end_e": -0.98, "barrier_eV": {"r²SCAN+rVV10": 0.05, "rev-vdW-DF2": 0.07, "optB88-vdW": 0.08, "spread": "0.03 eV"}, "top_eV": {"r²SCAN+rVV10": -0.45, "rev-vdW-DF2": -0.34, "optB88-vdW": -0.27, "spread": "0.18 eV (40%)"}, "reaction_energy_eV": {"r²SCAN+rVV10": -1.62, "rev-vdW-DF2": -1.41, "optB88-vdW": -1.33, "spread": "0.29 eV (18%)"}, "vibrations": "calculated", "log10_prefactor_per_second_at_400_C": 13.0, "notes_on_the_results": {"doubts": ["By r²SCAN+rVV10 at 400 °C its H could return within a second, so its rate holds only if that H is carried off."]}}, "log10_rate_of_the_fastest_reaction_per_site_per_second": {"r²SCAN+rVV10": [6.2, 6.2, 6.1], "rev-vdW-DF2": [6.2, 6.1, 6.0], "optB88-vdW": [6.2, 6.0, 5.9], "spread": [0.0, 0.2, 0.2]}}}, "comparison": {"about": "These are calculated steps on ideal slabs, and no forecast of whether or where a film grows, even where the methods agree. A rule that we built on such steps called 22 of 50 published cases of selective deposition rightly (44%), where always saying “no selectivity” gets 25. What follows comes from the same states as the rates above. The precursor's uptake is how often an empty site gains it for at least a second. Where the bound molecule stays that long, every collision is assumed to count, less any that a calculated saddle before that state turns back. Otherwise it's the collisions times the chance of its likeliest reaction that leaves its central atom there. It has a range where a product can fall back or carry that atom off, or where the whole molecule, if it ignored its neighbours, would fill most sites but leaves within a second, as the further step that uses that state up takes a second or no time. Where r²SCAN+rVV10 has a by-product leave within that second, its calculated exit is the further step, and gives no range.", "log10_of_the_precursor's_uptake_on_Mo(110)_over_that_on_aminated cristobalite": {"r²SCAN+rVV10": [0.0, 0.0, 0.1], "rev-vdW-DF2": [0.0, 0.1, 0.7], "optB88-vdW": [0.0, 0.0, 0.1], "spread": [0.0, 0.1, 0.6]}, "at_400_C": "By r²SCAN+rVV10, on Mo(110) the precursor binds by 6.8 eV and stays, and is assumed to be taken up at every collision, which is an upper limit, as any barrier on its way in is left out. On aminated cristobalite the precursor is taken up by reacting (N–H* + MoCl₅ → N–MoCl₄* + HCl), at about 10^4 s⁻¹. Its calculated uptake is within tenfold on the two by all 3 methods. It's over 1 s⁻¹ on both by all 3 methods."}, "run_times": {"about": "Measured hours of all the calculations that this pair draws on, most of which other records share. A card is a GPU.", "programs": ["dft", "dft", "PET-MAD-S 1.6.0", "simple-dftd3 1.7"], "r²SCAN+rVV10": {"core_hours": 338.01}, "rev-vdW-DF2": {"core_hours": 13.46}, "optB88-vdW": {"core_hours": 19.15}, "HSE06-D3(BJ)": {"core_hours": 18.96}, "ωB97M-V": {"core_hours": 5.3}, "searches, and other runs": {"core_hours": 52.83, "card_hours": 0.04}}}